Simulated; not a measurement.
{"formula": "Ag2HgSiS4", "space_group": "I-42m", "property": "second-order optical susceptibility", "method": {"name": "r²SCAN perturbation theory to third order, for the electrons at low frequency with the ions held", "program": "The DFT code, with our own scripts for the figures over directions", "known_error": "In our tests on CdTe, ZnGeP₂, GaAs and ZnO, whose gaps in r²SCAN are under 1.5 eV, the largest entries were 1.2, 1.2, 1.35 and 3.2 times those measured with infrared light (ZnO's by Zu et al., arXiv:2304.14532), and a smaller entry was far rougher."}, "notes": ["The response has local fields but no excitons, and keeps r²SCAN's own gap, which is about 0.8 eV on its k-mesh, though a mesh can miss the band edges.", "d is half of χ⁽²⁾, in Voigt's notation with x, y and z along a, b and c. Symmetry, and Kleinman's at low frequency, gives the entries that aren't listed, and all change sign in the inverted crystal.", "A powder's d is Kurtz and Perry's root mean square over orientations, which ignores phase matching. The largest d is a size, without its sign.", "Miller's ratio is the powder's d over the cube of the mean linear susceptibility.", "A direction in square brackets is a lattice vector's.", "The tests that give the known error had no compound of Hg.", "The values leave out spin–orbit coupling.", "The remaining notes are on the crystal's structure and ground state.", "r²SCAN puts Cu's and Ag's filled d levels too high, so such a compound's gap is typically 0.6 to 1.1 eV too narrow, and can close."], "caution": "Some of these results are doubtful; see the notes after them.", "structure": {"cell": {"a": 5.566, "c": 11.575}, "sites": [["Ag", "4d", 0, 0.5, 0.25], ["Hg", "2a", 0, 0, 0], ["Si", "2b", 0, 0, 0.5], ["S", "8i", 0.2155, 0.2155, 0.3873]], "relaxed_in": "r²SCAN", "starting_structure": "a calculated one, made by putting other elements into a structure from the Materials Project or the Crystallography Open Database and relaxing it with the learned potential PET-OMat"}, "values": {"powder_d_pm_per_V": 16.8, "largest_d_with_pump_and_harmonic_polarised_alike_pm_per_V": 23.0, "light_polarised_for_that_d": "along [221]", "d_pm_per_V": {"d14": -19.9}, "refractive_indices_for_light_polarised": {"across c": 2.663, "along c": 2.545}, "miller_ratio_pm_per_V": 0.082}, "ground_state": {"method": "r²SCAN", "program": "dft", "energy_above_hull_meV_per_atom": 10, "magnetic_order": "none"}, "notes_on_the_results": {"notes": ["The k-points, the basis and the real-space grids leave an error of up to about 7% of the largest entry of χ⁽²⁾. That is the program's own bound, whose part from the k-points was 2 to 25 times the true error in our tests.", "The remaining notes are on the crystal's structure and ground state.", "The crystal lies 10 meV per atom above another structure of this formula, one built by analogy with a form of Cu₂HgSiS₄, in space group Pmn2_1."]}, "run_times": {"this_property": ["r²SCAN DFPT Raman tensors and χ⁽²⁾ with their ground state (8 atoms, 4×4×4 k-mesh, 640-point k-mesh for the field's response in a reduced basis): 31 min on 16 vCPUs (AMD EPYC)."]}}